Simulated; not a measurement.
{"material": "Ag(001) on Pt₂Si(101) (ThH₂ structure)", "family": "metal films on silicides and a germanide", "design": {"metal": "Ag(001)", "substrate": "Pt2Si(101)"}, "interface": "Ag(001) on Pt₂Si(101) (ThH₂ structure)", "metal_structure": "fcc", "model": "A clean film on a clean face, at 0 K. It is strained to a common cell with at least six of its atoms to a layer, and never to a smaller one or a multiple of that, even where the two lattices match, so it usually meets the face at many different sites. The work of adhesion is the work to part them, or twice the metal's surface energy if that is less. The contact angle follows from it by the Young–Dupré equation.", "method": "r²SCAN+rVV10 with PAW at 450 eV, in the DFT code. The learned potential PET-MAD searched for the face's reconstruction and the film's placing, and DFT relaxed the lowest that it found, with the ceramic's lower half held and the film's outer layers rigid. There is no dipole correction. Each material's crystal and surface energy, and an insulator's band edges, were calculated once beforehand, and aren't among this design's timed runs.", "check_against_measurements": {"summary": "No measurement of wetting was found for these crystals, so the values are unchecked. On insulating oxides and halides, the same method's changes were 0.73 J/m² off, against 0.84 for predicting none.", "properties": {}}, "work_of_adhesion_J_per_m2": 2.33, "work_to_part_J_per_m2": 2.33, "work_to_part_before_sides_relax_J_per_m2": 2.53, "work_to_part_by_PET_MAD_J_per_m2": 1.84, "given_back_as_sides_relax_J_per_m2": {"film": 0.13, "ceramic": 0.07}, "contact_angle_degrees": 37, "metal_surface_energy_J_per_m2": 1.29, "ceramic_surface_energy_mean_of_both_faces_J_per_m2": 1.71, "first_layer_above_highest_ceramic_atom_angstrom": 2.09, "first_layer_to_nearest_ceramic_atom": {"Ag–Pt": {"least_angstrom": 2.62, "mean_angstrom": 2.76, "film_atoms": 12, "film_atoms_near_the_least": 12, "near_means_within_angstrom": 0.35}, "Ag–Si": {"least_angstrom": 2.67, "mean_angstrom": 3.15, "film_atoms": 12, "film_atoms_near_the_least": 5, "near_means_within_angstrom": 0.35}}, "in_the_top_angstrom_of_a_cell_of_the_bare_face": "1 Pt and 1 Si", "area_angstrom2": 98.0, "film_principal_strains": [0.0451, -0.0587], "angle_as_laid_between_film_shortest_in_plane_bond_and_face_shortest_repeat_degrees": 11.4, "k_mesh": [3, 3, 1], "crystals": ["Pt₂Si is indexed in I4/mmm, with a = 3.935 Å, c = 5.933 Å, as DFT relaxed it. It started from the Crystallography Open Database's entry 1539010, which PET-MAD relaxed first."], "structure_relaxed_by_PET_MAD": {"cell_angstrom": [[-7.873, -6.887, 0.0], [2.424, -10.331, 0.0], [0.0, 0.0, 27.361]], "elements": ["Pt", "Pt", "Pt", "Pt", "Pt", "Pt", "Pt", "Si", "Si", "Si", "Si", "Si", "Si", "Si", "Pt", "Pt", "Pt", "Pt", "Pt", "Pt", "Pt", "Pt", "Pt", "Pt", "Pt", "Pt", "Pt", "Pt", "Si", "Si", "Si", "Si", "Si", "Si", "Si", "Pt", "Pt", "Pt", "Pt", "Pt", "Pt", "Pt", "Pt", "Pt", "Pt", "Pt", "Pt", "Pt", "Pt", "Si", "Si", "Si", "Si", "Si", "Si", "Si", "Pt", "Pt", "Pt", "Pt", "Pt", "Pt", "Pt", "Ag", "Ag", "Ag", "Ag", "Ag", "Ag", "Ag", "Ag", "Ag", "Ag", "Ag", "Ag", "Ag", "Ag", "Ag", "Ag", "Ag", "Ag", "Ag", "Ag", "Ag", "Ag", "Ag", "Ag", "Ag", "Ag", "Ag", "Ag", "Ag", "Ag", "Ag", "Ag", "Ag", "Ag", "Ag", "Ag", "Ag", "Ag", "Ag", "Ag", "Ag", "Ag", "Ag", "Ag", "Ag", "Ag", "Ag", "Ag"], "positions_angstrom": [[-4.211, -11.161, 5.5], [-2.308, -7.718, 5.5], [-6.375, -7.718, 5.5], [-0.405, -4.274, 5.5], [-4.472, -4.274, 5.5], [-0.144, -11.161, 5.5], [1.759, -7.718, 5.5], [-6.214, -12.301, 6.004], [-4.311, -8.858, 6.004], [-0.505, -1.97, 6.004], [-2.408, -5.414, 6.004], [-4.051, -15.745, 6.004], [-2.147, -12.301, 6.004], [-0.244, -8.858, 6.004], [-4.113, -13.462, 6.941], [-2.21, -10.019, 6.941], [-6.277, -10.019, 6.941], [-0.307, -6.575, 6.941], [-4.374, -6.575, 6.941], [-2.471, -3.131, 6.941], [1.857, -10.019, 6.941], [-6.147, -12.338, 8.523], [-4.243, -8.895, 8.523], [-0.437, -2.007, 8.523], [-2.34, -5.451, 8.523], [-3.983, -15.782, 8.523], [-2.08, -12.338, 8.523], [-0.176, -8.895, 8.523], [-4.067, -13.487, 9.353], [-2.164, -10.043, 9.353], [-6.231, -10.043, 9.353], [-0.26, -6.599, 9.353], [-4.328, -6.599, 9.353], [-2.424, -3.156, 9.353], [1.903, -10.043, 9.353], [-4.166, -11.182, 10.173], [-2.264, -7.745, 10.185], [-6.336, -7.736, 10.178], [-0.361, -4.295, 10.196], [-4.427, -4.297, 10.172], [-0.1, -11.182, 10.198], [1.801, -7.737, 10.187], [-4.054, -13.477, 11.77], [-2.17, -10.059, 11.791], [-6.202, -10.03, 11.771], [-0.255, -6.605, 11.793], [-4.334, -6.602, 11.774], [-2.434, -3.157, 11.791], [1.92, -10.038, 11.792], [-4.138, -11.158, 12.706], [-2.229, -7.77, 12.709], [-6.308, -7.716, 12.727], [-0.34, -4.336, 12.746], [-4.397, -4.291, 12.68], [-0.076, -11.235, 12.758], [-6.046, -14.632, 12.74], [-6.116, -12.315, 13.33], [-4.257, -8.851, 13.421], [-0.402, -2.032, 13.306], [-2.37, -5.466, 13.351], [-3.963, -15.731, 13.383], [-2.135, -12.336, 13.442], [-0.168, -8.925, 13.328], [-6.902, -21.87, 15.736], [-6.117, -19.121, 15.933], [-5.368, -16.358, 15.635], [-5.391, -25.606, 15.911], [-4.45, -22.967, 15.862], [-3.694, -20.243, 15.302], [-2.764, -17.299, 15.431], [-9.582, -21.325, 15.377], [-8.564, -18.02, 15.475], [-1.882, -23.825, 15.3], [-0.994, -20.945, 15.457], [-7.942, -24.803, 15.392], [-8.823, -23.087, 17.606], [-7.916, -20.196, 17.761], [-6.992, -17.261, 17.812], [-7.192, -26.801, 17.71], [-6.248, -23.853, 17.826], [-5.236, -20.979, 17.809], [-4.341, -18.064, 17.768], [-3.459, -15.245, 17.577], [-2.559, -12.451, 17.492], [-3.57, -24.719, 17.812], [-2.649, -21.83, 17.691], [-1.847, -19.037, 17.521], [-7.036, -22.006, 19.824], [-6.128, -19.136, 19.824], [-5.22, -16.266, 19.824], [-5.37, -25.736, 19.824], [-4.462, -22.866, 19.824], [-3.553, -19.997, 19.824], [-2.645, -17.127, 19.824], [-9.61, -21.145, 19.824], [-8.702, -18.275, 19.824], [-1.887, -23.727, 19.824], [-0.979, -20.858, 19.824], [-7.944, -24.875, 19.824], [-8.777, -23.01, 21.861], [-7.869, -20.14, 21.861], [-6.961, -17.27, 21.861], [-7.111, -26.74, 21.861], [-6.203, -23.871, 21.861], [-5.295, -21.001, 21.861], [-4.386, -18.131, 21.861], [-3.478, -15.262, 21.861], [-2.57, -12.392, 21.861], [-3.628, -24.732, 21.861], [-2.72, -21.862, 21.861], [-1.812, -18.992, 21.861]]}, "structure_relaxed_by_DFT": {"cell_angstrom": [[-7.873, -6.887, 0.0], [2.424, -10.331, 0.0], [0.0, 0.0, 27.361]], "elements": ["Pt", "Pt", "Pt", "Pt", "Pt", "Pt", "Pt", "Si", "Si", "Si", "Si", "Si", "Si", "Si", "Pt", "Pt", "Pt", "Pt", "Pt", "Pt", "Pt", "Pt", "Pt", "Pt", "Pt", "Pt", "Pt", "Pt", "Si", "Si", "Si", "Si", "Si", "Si", "Si", "Pt", "Pt", "Pt", "Pt", "Pt", "Pt", "Pt", "Pt", "Pt", "Pt", "Pt", "Pt", "Pt", "Pt", "Si", "Si", "Si", "Si", "Si", "Si", "Si", "Pt", "Pt", "Pt", "Pt", "Pt", "Pt", "Pt", "Ag", "Ag", "Ag", "Ag", "Ag", "Ag", "Ag", "Ag", "Ag", "Ag", "Ag", "Ag", "Ag", "Ag", "Ag", "Ag", "Ag", "Ag", "Ag", "Ag", "Ag", "Ag", "Ag", "Ag", "Ag", "Ag", "Ag", "Ag", "Ag", "Ag", "Ag", "Ag", "Ag", "Ag", "Ag", "Ag", "Ag", "Ag", "Ag", "Ag", "Ag", "Ag", "Ag", "Ag", "Ag", "Ag", "Ag", "Ag"], "positions_angstrom": [[-4.211, -11.161, 5.5], [-2.308, -7.718, 5.5], [-6.375, -7.718, 5.5], [-0.405, -4.274, 5.5], [-4.472, -4.274, 5.5], [-0.144, -11.161, 5.5], [1.759, -7.718, 5.5], [-6.214, -12.301, 6.004], [-4.311, -8.858, 6.004], [-0.505, -1.97, 6.004], [-2.408, -5.414, 6.004], [-4.051, -15.745, 6.004], [-2.147, -12.301, 6.004], [-0.244, -8.858, 6.004], [-4.113, -13.462, 6.941], [-2.21, -10.019, 6.941], [-6.277, -10.019, 6.941], [-0.307, -6.575, 6.941], [-4.374, -6.575, 6.941], [-2.471, -3.131, 6.941], [1.857, -10.019, 6.941], [-6.147, -12.338, 8.523], [-4.243, -8.895, 8.523], [-0.437, -2.007, 8.523], [-2.34, -5.451, 8.523], [-3.983, -15.782, 8.523], [-2.08, -12.338, 8.523], [-0.176, -8.895, 8.523], [-4.067, -13.487, 9.353], [-2.164, -10.043, 9.353], [-6.231, -10.043, 9.353], [-0.26, -6.599, 9.353], [-4.328, -6.599, 9.353], [-2.424, -3.156, 9.353], [1.903, -10.043, 9.353], [-4.155, -11.19, 10.166], [-2.251, -7.752, 10.179], [-6.325, -7.745, 10.17], [-0.352, -4.302, 10.202], [-4.416, -4.303, 10.16], [-0.089, -11.19, 10.196], [1.811, -7.745, 10.187], [-4.025, -13.491, 11.75], [-2.145, -10.084, 11.767], [-6.17, -10.041, 11.752], [-0.23, -6.626, 11.773], [-4.306, -6.623, 11.745], [-2.411, -3.183, 11.771], [1.952, -10.054, 11.766], [-4.1, -11.178, 12.7], [-2.191, -7.8, 12.683], [-6.264, -7.734, 12.721], [-0.313, -4.368, 12.757], [-4.368, -4.317, 12.65], [-0.043, -11.267, 12.737], [-6.01, -14.657, 12.742], [-6.077, -12.337, 13.27], [-4.206, -8.868, 13.385], [-0.363, -2.057, 13.239], [-2.341, -5.505, 13.314], [-3.922, -15.752, 13.341], [-2.087, -12.368, 13.405], [-0.13, -8.961, 13.275], [-6.895, -21.867, 15.668], [-6.115, -19.122, 15.84], [-5.385, -16.374, 15.534], [-5.4, -25.614, 15.837], [-4.45, -22.976, 15.77], [-3.691, -20.258, 15.201], [-2.768, -17.315, 15.368], [-9.583, -21.372, 15.307], [-8.556, -18.022, 15.415], [-1.855, -23.823, 15.218], [-0.988, -20.975, 15.39], [-7.95, -24.804, 15.353], [-8.818, -23.073, 17.517], [-7.907, -20.182, 17.657], [-6.989, -17.254, 17.698], [-7.192, -26.803, 17.609], [-6.249, -23.844, 17.712], [-5.221, -20.976, 17.691], [-4.342, -18.079, 17.657], [-3.472, -15.28, 17.451], [-2.552, -12.478, 17.384], [-3.565, -24.72, 17.697], [-2.644, -21.856, 17.573], [-1.85, -19.057, 17.412], [-7.033, -22.006, 19.682], [-6.125, -19.136, 19.682], [-5.217, -16.266, 19.682], [-5.367, -25.736, 19.682], [-4.459, -22.866, 19.682], [-3.55, -19.997, 19.682], [-2.642, -17.127, 19.682], [-9.607, -21.145, 19.682], [-8.699, -18.275, 19.682], [-1.884, -23.727, 19.682], [-0.976, -20.858, 19.682], [-7.941, -24.875, 19.682], [-8.774, -23.01, 21.72], [-7.866, -20.14, 21.72], [-6.958, -17.271, 21.72], [-7.108, -26.741, 21.72], [-6.2, -23.871, 21.72], [-5.292, -21.001, 21.72], [-4.384, -18.132, 21.72], [-3.475, -15.262, 21.72], [-2.567, -12.392, 21.72], [-3.626, -24.732, 21.72], [-2.717, -21.862, 21.72], [-1.809, -18.992, 21.72]]}, "run_times": ["search of a film's placings with PET-MAD (111 atoms): 98 s on 16 vCPUs (AMD EPYC).", "r²SCAN+rVV10 relaxation of a slab, 5 runs (48 to 111 atoms): 46 to 361 s each on 16 vCPUs (AMD EPYC, Intel Xeon)."]}